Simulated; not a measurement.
{"formula": "Na3Fe2Se4", "space_group": "Pnma", "property": "refractive index and optical absorption", "method": {"name": "r²SCAN by independent particles, moved to HSE06's gap, without excitons, local fields, phonons or spin–orbit coupling", "program": "dft", "known_error": "We have no test on magnets, and in our tests on 54 other crystals with direct gaps over 1.2 eV, it missed the refractive index measured below the gap by 3% on average."}, "notes": ["In a magnet one shift for all transitions is crude, and those within an ion's own shell, which colour many such crystals, are missing.", "HSE06 can open a false gap in a magnetic chalcogenide, pnictide or intermetallic compound of V, Cr, Fe, Co or Ni that is really a metal, or make a real gap far too wide: in one of our tests three times the measured one.", "The onsets share the error of HSE06's gap. In our tests on 44 magnetic insulators of 3d metals, HSE06 missed the measured gap, mostly an edge of absorption, by 0.7 eV on average, and was usually too wide.", "Coordinates of k are in the reciprocal axes of the conventional cell.", "The remaining notes are on the crystal's structure and ground state.", "r²SCAN can choose the wrong magnetic order, or give one to a crystal that really has none."], "caution": "The crystal's structure or ground state is in some doubt; see the notes after the results.", "values": {"refractive_index_at_long_wavelengths": 2.36, "electronic_permittivity": 5.58, "refractive_index_at_589_nm": 2.7, "refractive_index_at_589_nm_by_polarisation": {"along a": 2.55, "along b": 3.01, "along c": 2.51}, "birefringence_at_long_wavelengths": 0.275, "birefringence_at_589_nm": 0.495, "abbe_number": null, "onset_of_direct_absorption_at_1_per_μm_eV": 2.37, "onset_above_band_gap_eV": 0.04, "onset_of_direct_absorption_at_10_per_μm_eV": 2.5, "direct_absorption_at_589_nm_per_μm": 0, "efficiency_of_an_ideal_solar_cell_0.5_μm_thick_by_direct_absorption_percent": 14.9}, "structure": {"cell": {"a": 6.939, "b": 10.908, "c": 11.189}, "sites": [["Na", "4c", 0.073, 0.25, 0.2402], ["Na", "8d", 0.037, 0.0851, 0.8547], ["Fe", "8d", 0.0437, 0.1188, 0.5298], ["Se", "4c", 0.3029, 0.25, 0.462], ["Se", "4c", 0.3685, 0.25, 0.8363], ["Se", "8d", 0.1731, 0.5572, 0.6319]], "relaxed_in": "r²SCAN", "starting_structure": "a measured one from the Crystallography Open Database"}, "ground_state": {"method": "r²SCAN", "program": "dft", "energy_above_hull_meV_per_atom": 0, "magnetic_order": "antiferromagnetic"}, "notes_on_the_results": {"notes": ["Every transition is moved up by 1.00 eV, which makes the least direct gap 2.34 eV, as in HSE06. That is also its band gap, to within 0.02 eV.", "The transition across r²SCAN's least direct gap, at a point near k = (0.13, 0.46, 0), is forbidden or nearly so: its Kane energy 2|p|²/m is under 0.01 eV. The first transition at that point whose mean Kane energy is 1 eV or more lies 2.32 eV higher.", "The polarisations' onsets lie close together: their spread, from where one reaches 1 per μm to where all do, is 0.02 eV.", "Up to 9 eV, the mean ε₂, smoothed by 0.1 eV, has peaks of 7.1 at 3.1 eV, 3.8 at 4.4 eV and 5.6 at 7.4 eV.", "The mean index rises by 0.4609 from 656 to 486 nm, for an Abbe number of 3.7, which doesn't count, since the crystal absorbs at or near those wavelengths.", "Sunlight (AM1.5G) offers 8.5 mA/cm² above the band gap of 2.33 eV, of which a film 500 nm thick on a mirror, with no reflection at its front, absorbs 8.0. With only the radiative loss of a perfect absorber with that gap, a film's efficiency would be 14.9%.", "The remaining notes are on the crystal's structure and ground state.", "Against the structure on which the magnetic orders were first compared, the lowest one's relaxation strains the crystal by up to 1.5% and shifts atoms by up to 0.15 Å.", "Without a U, the gap in r²SCAN of a compound with moments on an open d shell can be several times too narrow."]}, "run_times": {"this_property": ["HSE06 single point with band energies (36 atoms, 8 k-points, bands at 5 k-points, spin-polarised): 2.7 min on 32 vCPUs (Intel Xeon).", "r²SCAN single point with independent-particle optics (36 atoms, 54 k-points, 442 bands, k·p interpolation between the k-points, spin-polarised): 5.2 min on 16 vCPUs (Intel Xeon).", "r²SCAN single point with independent-particle optics (36 atoms, 54 k-points, 1 k-point for the optics, 92 empty bands, spin-polarised): 6.2 min on 16 vCPUs (Intel Xeon).", "Together these used 4.5 vCPU-hours."]}}